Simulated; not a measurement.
{"formula": "Ti6PdSb", "space_group": "Pm-3", "property": "surface energy and work function", "of": {"face": "(1 1 1)", "terminations": ["Sb, with 3 Ti at 0.71 Å beneath it as cut", "3 Ti, with Pd at 0.77 Å beneath it as cut"]}, "method": {"name": "r²SCAN on a slab", "program": "dft", "known_error": "In our r²SCAN tests on four faces of Fe and Ni, work functions were 0.25 to 1.0 eV too low, and Fe's mean surface energy matched measurement; other magnets' are untested."}, "notes": ["The slab was started in the crystal's magnetic order, and no other was tried at the face.", "The surface stress is rough: in our test on one face of a metal, it went from 0.8 to 1.9 N/m with the mesh and the thickness.", "The slab's two sides differ, so its energy and stress are their means, and any pair of numbers is in the order of the terminations.", "The slab is bare and stoichiometric. A learned potential (PET-OMat) chose its cut and starting positions, from which r²SCAN relaxed it, with its middle held. A reconstruction may have been missed, and no other thickness was tried.", "The values leave out spin–orbit coupling."], "caution": "The crystal's structure or ground state is in some doubt; see the notes after the results.", "values": {"mean_surface_energy_J_per_m2": 1.87, "work_function_eV": [3.65, 3.37], "mean_tensile_surface_stress_averaged_over_directions_N_per_m": 1.4, "outer_atoms_move_out_from_slab_middle_A": [{"Sb": 0.05}, {"Ti": -0.12}]}, "structure": {"cell": {"a": 5.123}, "sites": [["Ti", "6f", 0.2411, 0, 0.5], ["Pd", "1a", 0, 0, 0], ["Sb", "1b", 0.5, 0.5, 0.5]], "relaxed_in": "r²SCAN", "starting_structure": "a calculated one from the Open Quantum Materials Database", "slab": {"atoms": 64, "thickness_A": 11.8, "surface_cell": {"a": 7.25, "b": 12.54, "gamma": 89.9}}}, "ground_state": {"method": "r²SCAN", "program": "dft", "energy_above_hull_meV_per_atom": 4, "magnetic_order": "antiferromagnetic", "kind_of_order_is_decided_in_this_method": false}, "notes_on_the_results": {"notes": ["The cut breaks 33.0 Ti–Ti (2.47 to 3.14 Å), 13.2 Ti–Pd (2.84 to 2.85 Å) and 13.2 Ti–Sb (2.88 to 2.89 Å) bonds per nm², for the two new faces together.", "Another cut of this face gives 1.86 J/m².", "The remaining notes are on the crystal's structure and ground state.", "The magnetic order is undecided, since the lowest states are too close to rank with confidence. Only some starts reach its moments, and DFT often gives such a metal moments that the real one lacks, so this one's may not be real."]}, "run_times": {"this_property": ["The learned potential PET-OMat, first guess at the structure, which DFT may not use (16 atoms): 7 s on 4 vCPUs (Intel Xeon).", "The learned potential PET-OMat, screening and relaxations of candidate slabs, 4 runs (at most 96 atoms): from 44 s (1 face) to 1.8 min (9 faces) on 16 vCPUs, summing to 5.4 min.", "r²SCAN relaxation in a fixed cell, 7 runs (spin-polarised, cell with vacuum): from 2.9 min (32 atoms, 25 k-points, 5 steps) to 39 min (64 atoms, 20 k-points, 6 steps) on 16 vCPUs (Intel Xeon), summing to 1.9 h.", "r²SCAN single point, 9 runs (spin-polarised): from 2.5 min (32 atoms, 64 k-points, cell with vacuum) to 25 min (64 atoms, 40 k-points, cell with vacuum) on 16 vCPUs (Intel Xeon), summing to 1.7 h.", "r²SCAN single point, 4 runs (spin-polarised): from 5 s (16 atoms, 832 k-points) to 9 s (16 atoms, 880 k-points) on one H100 GPU, summing to 28 s.", "Together these used 59 vCPU-hours and 28 s of an H100.", "These runs were for 7 cuts of its faces together."]}}